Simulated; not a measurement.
{"formula": "Y4Pt2Zn5", "space_group": "P2/m", "property": "relaxed structure and formation energy", "method": {"name": "r²SCAN", "program": "dft", "known_error": "On alloys and other crystals with few anions or none in our tests, it missed measured formation enthalpies by 0.05 eV per atom and volumes by 1.5% on average. Its competing phases and elements may have used any of our builds. Put on one zero, their energies agreed within 0.13 meV per atom in nine of ten, but about one magnetic run in fifty ended in another state."}, "notes": ["The values with spin–orbit coupling rest on a further run, with no atom moved. All the others leave it out.", "The hull is built from a list of measured and predicted phases of these elements, in the same method. Most of those were relaxed by a learned potential and then loosely by DFT, which in a few left the potential's cell as it was.", "In our tests the cohesive energies of 22 transition metals missed by 0.4 eV per atom on average, and a compound carries its elements' errors in proportion.", "The states at the Fermi level are averaged over about 0.1 eV.", "A label such as Y1 counts that element's sites, in the structure's order.", "The formation energy is relative to hcp Y (ferromagnetic in r²SCAN, unlike the real metal; the moments lower that metal by about 40 meV per Y atom), fcc Pt and hcp Zn.", "Our list of phases has no other structure of this formula, so none was compared."], "values": {"formation_energy_eV_per_atom": -0.636, "energy_above_hull_meV_per_atom": 140, "cohesive_energy_eV_per_atom": 3.84, "band_gap_eV": 0.0, "states_at_fermi_level_per_eV_per_atom": 0.62, "unenhanced_sommerfeld_coefficient_mJ_per_K2_per_mol_of_atoms": 1.45, "density_g_per_cm3": 7.63, "volume_Å3_per_atom": 21.21, "magnetic_order": "none", "formation_energy_with_spin_orbit_eV_per_atom": -0.628, "band_gap_with_spin_orbit_eV": 0.0, "states_at_fermi_level_with_spin_orbit_per_eV_per_atom": 0.61, "dimensions_of_bonding": 3, "is_polar": false, "nearest_neighbours_Å": {"Zn–Zn": 2.58, "Pt–Zn": 2.68, "Y–Pt": 2.8}, "neighbours": {"Y1": "4 Pt (2 at 2.94 and 2 at 2.96 Å), 6 Zn (2 at 3.18, 2 at 3.21 and 2 at 3.22 Å) and 4 Y (1 at 3.59, 2 at 3.63 and 1 at 3.69 Å)", "Y2": "2 Pt at 2.80 Å (81° apart), 8 Zn (4 at 3.09, 2 at 3.21 and 2 at 3.26 Å) and 3 Y (1 at 3.53 and 2 at 3.63 Å)", "Pt": "2 Zn at 2.68 and 2.70 Å, 6 Y (2 at 2.80, 2 at 2.94 and 2 at 2.96 Å) and 1 Pt at 2.84 Å", "Zn1": "4 Zn (2 at 2.58 and 2 at 2.72 Å) and 4 Y at 3.09 Å", "Zn2": "2 Zn at 2.65 and 2.72 Å, 1 Pt at 2.70 Å and 6 Y (2 at 3.09, 2 at 3.18 and 2 at 3.22 Å)", "Zn3": "2 Zn at 2.58 and 2.65 Å, 1 Pt at 2.68 Å and 6 Y (4 at 3.21 and 2 at 3.26 Å)"}, "lowest_mixture_of_other_formulas": [{"formula": "YZn2", "space_group": "Imma", "share_of_atoms": 0.545, "formation_energy_eV_per_atom": -0.453, "structure_is_by_analogy": true}, {"formula": "YPtZn", "space_group": "Pnma", "share_of_atoms": 0.273, "formation_energy_eV_per_atom": -1.04, "structure_is_by_analogy": true}, {"formula": "YPt", "space_group": "Pnma", "share_of_atoms": 0.182, "formation_energy_eV_per_atom": -1.351, "structure_is_from": "the Materials Project"}], "energy_above_that_mixture_meV_per_atom": 140}, "structure": {"cell": {"a": 7.026, "b": 3.626, "c": 9.175, "beta": 93.29}, "sites": [["Y", "2m", 0.2502, 0, 0.5519], ["Y", "2m", 0.3231, 0, 0.1288], ["Pt", "2n", 0.4341, 0.5, 0.3505], ["Zn", "1b", 0, 0.5, 0], ["Zn", "2n", 0.0526, 0.5, 0.2958], ["Zn", "2n", 0.2908, 0.5, 0.8403]], "relaxed_in": "r²SCAN", "before_relaxation": {"source": "a guess, made by putting other elements into a known structure and scaling its cell", "space_group": "P2/m", "cell": {"a": 7.394, "b": 3.521, "c": 9.205, "beta": 93.21}, "sites": [["Y", "2m", 0.2769, 0, 0.5641], ["Y", "2m", 0.3241, 0, 0.1574], ["Pt", "2n", 0.4339, 0.5, 0.3725], ["Zn", "1b", 0, 0.5, 0], ["Zn", "2n", 0.0573, 0.5, 0.3319], ["Zn", "2n", 0.3335, 0.5, 0.8552]]}}, "notes_on_the_results": {"notes": ["DFT reaches this structure both by itself and after a learned potential has taken the relaxation's first steps. No distortion of lower symmetry was looked for, except any that an order of spins or orbitals brings, so the crystal may be unstable against one.", "No lower state came from starting with parallel or opposed spins."]}, "run_times": {"relaxation_and_ground_state": ["The learned potential PET-MAD, first guess at the structure, which DFT may not use (11 atoms): 17 s on 4 vCPUs (AMD EPYC).", "r²SCAN single point, 4 runs (11 atoms): from 13 s (140 k-points, light settings) to 24 s (48 k-points, spin-polarised) on 4 vCPUs (AMD EPYC), summing to 73 s.", "r²SCAN single point, 9 runs: from 8 s (11 atoms, 140 k-points, spin-polarised, light settings) to 27 s (22 atoms, 75 k-points, spin-polarised, light settings) on 16 vCPUs (AMD EPYC), summing to 2.1 min.", "r²SCAN relaxation, 3 runs (11 atoms): from 11 s (72 k-points, 6 steps) to 23 s (378 k-points, 5 steps) on 16 vCPUs (AMD EPYC), summing to 47 s.", "r²SCAN single point with band energies (11 atoms, 192 k-points, bands at 288 k-points): 18 s on 16 vCPUs (AMD EPYC).", "r²SCAN single point with density of states (11 atoms, 96 k-points, 768-point k-mesh for the density of states): 9 s on 16 vCPUs (AMD EPYC).", "r²SCAN+SOC single point with density of states (11 atoms, 96 k-points, 768-point k-mesh for the density of states): 43 s on 16 vCPUs (AMD EPYC).", "Together these used 72 vCPU-minutes."]}}